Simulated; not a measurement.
{"series": "Knocking atoms off bare Ge(100), with buckled dimers (p(2×2)), then modified (added HF: 6 in the cell, or 4.7 per nm²), along the normal", "what_changes": "the kicked atoms", "about": "These values are gathered from the members' own records, and the series may have further members that aren't given here. A pair of members is compared in the methods that have both. The methods disagree on it if two put it in opposite orders, each by more than any stated margin, and it's otherwise too close to tell if one is within that margin. Signs are counted likewise. A percentage is null where the mean size is within the margin. Agreement between methods doesn't show that they're right.", "quantities": [{"quantity": "the least kick that takes it off, in eV", "methods_and_checks": ["Molecular dynamics in r²SCAN in VASP, on few k-points, with each threshold found to within 3%. Where surfaces are compared, each has one site, chosen for its few bonds to the host, and beside a foreign atom if any is. It needn't be the easiest site. A group's atoms all get the same velocity, and the threshold for a recoil of just one of them could be quite different. A sample was searched again in other functionals. Three thresholds in r²SCAN were checked against electron-beam damage. A threshold's largest part is the energy to free an atom, which was checked by 24 elements' cohesive energies, without zero-point or spin–orbit terms. In r²SCAN those are a mean of 0.36 eV (6%) off, and the differences between elements 0.51 eV (25%), of which 94% have the right sign. The three thresholds meet the marks that were set beforehand, but those differences miss theirs, of 20%, so a comparison between elemental solids is rough."], "members": [{"member": "F from atom 52, with 1 bond to Ge", "r²SCAN": 5.4}, {"member": "GeF from atom 49, with 4 bonds to F and Ge", "note": "GeF₂ leaves. Its own record lists doubts.", "r²SCAN": 3.84}, {"member": "H from atom 54, with 1 bond to Ge", "r²SCAN": 3.3}]}, {"quantity": "the frozen removal energy, in eV", "methods_and_checks": ["In VASP, on few k-points. The energy to take the kicked atoms far away with every atom frozen, theirs and the slab's, as single points on the r²SCAN structure. The slab and the free atoms are each neutral, and each the lowest that a few starting spins led to. The other methods start from r²SCAN's electronic states, and only rVV10 has long-range dispersion. Nothing relaxes, so it's more than a desorption energy. It can't be measured."], "members": [{"member": "F from atom 52, with 1 bond to Ge", "r²SCAN": 5.18, "r²SCAN+rVV10": 5.23, "PBEsol": 5.47, "RPBE": 4.89, "HSE06": 5.01}, {"member": "GeF from atom 49, with 4 bonds to F and Ge", "note": "Its own record lists doubts.", "r²SCAN": 5.28, "r²SCAN+rVV10": 5.55, "PBEsol": 5.15, "RPBE": 3.91, "HSE06": 5.39}, {"member": "H from atom 54, with 1 bond to Ge", "r²SCAN": 3.28, "r²SCAN+rVV10": 3.3, "PBEsol": 3.22, "RPBE": 3.02, "HSE06": 3.25}], "agreement": {"margin": 0.1, "all methods": {"on_each_member's_sign": {"agree": 3, "disagree": 0}, "on_each_pair's_order": {"agree": 2, "disagree": 1}}, "r²SCAN+rVV10 against r²SCAN": {"on_each_member's_sign": {"agree": 3, "disagree": 0}, "on_each_pair's_order": {"agree": 2, "disagree": 0, "too_close_to_tell": 1}, "mean_difference": 0.113, "mean_absolute_difference_as_percent_of_the_mean_size": 2.5, "mean_absolute_difference_in_changes_between_members_as_percent_of_their_mean_size": 12.5}, "PBEsol against r²SCAN": {"on_each_member's_sign": {"agree": 3, "disagree": 0}, "on_each_pair's_order": {"agree": 2, "disagree": 0, "too_close_to_tell": 1}, "mean_difference": 0.0333, "mean_absolute_difference_as_percent_of_the_mean_size": 3.5, "mean_absolute_difference_in_changes_between_members_as_percent_of_their_mean_size": 21.0}, "RPBE against r²SCAN": {"on_each_member's_sign": {"agree": 3, "disagree": 0}, "on_each_pair's_order": {"agree": 2, "disagree": 0, "too_close_to_tell": 1}, "mean_difference": -0.64, "mean_absolute_difference_as_percent_of_the_mean_size": 14.0, "mean_absolute_difference_in_changes_between_members_as_percent_of_their_mean_size": 55.5}, "HSE06 against r²SCAN": {"on_each_member's_sign": {"agree": 3, "disagree": 0}, "on_each_pair's_order": {"agree": 2, "disagree": 0, "too_close_to_tell": 1}, "mean_difference": -0.03, "mean_absolute_difference_as_percent_of_the_mean_size": 2.3, "mean_absolute_difference_in_changes_between_members_as_percent_of_their_mean_size": 14.0}}}]}